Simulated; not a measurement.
{"formula": "RbTiCl5", "space_group": "Imm2", "property": "spin–orbit splittings at the band edges", "method": {"name": "r²SCAN with spin–orbit coupling", "program": "dft", "known_error": "In our tests on 11 semiconductors with no atom heavier than tellurium, r²SCAN's split-off energies were typically 5% under the measured ones (in Carrier and Wei, arXiv:cond-mat/0403409), while its gaps are usually too narrow, and its spin splittings have had only one test against measurement (Sakano et al., arXiv:1205.3005)."}, "notes": ["The bands, and so the gap, were made self-consistent with spin–orbit coupling, with no atom moved.", "Coordinates of k are in the reciprocal axes of the conventional cell.", "The remaining notes are on the crystal's structure and ground state.", "The gap of a halide in r²SCAN+rVV10 is typically 25 to 35% too narrow, by our tests."], "values": {"r²SCAN_gap_without_the_coupling_eV": 2.64, "r²SCAN_gap_with_the_coupling_eV": 2.64, "valence_top_at": "Γ", "conduction_bottom_at": "zone-boundary point k = (0.5, 0.5, 0.5)", "valence_spin_splitting_meV": 0, "valence_spin_splitting_coefficient_α_eV_Å": "under 0.05", "conduction_spin_splitting_meV": 4}, "structure": {"cell": {"a": 7.925, "b": 10.256, "c": 5.978}, "sites": [["Rb", "2a", 0, 0, 0], ["Ti", "2b", 0, 0.5, 0.0065], ["Cl", "2b", 0, 0.5, 0.376], ["Cl", "4c", 0.2075, 0, 0.4923], ["Cl", "4d", 0, 0.3022, 0.8404]], "relaxed_in": "r²SCAN+rVV10", "starting_structure": "a calculated one from the Alexandria database"}, "ground_state": {"method": "r²SCAN+rVV10", "program": "dft", "energy_above_hull_meV_per_atom": 107, "magnetic_order": "none"}, "notes_on_the_results": {"notes": ["Without the coupling, neither edge is a threefold level that lies clear of the other bands, so no split-off energy is given.", "Spins at the valence edge: the band's two branches lie within 1 meV of each other. Near Γ they have no splitting that is linear in k, or one with a coefficient under 0.05 eV Å. The fit gives about 0.005, which is too small to be resolved here.", "Spins at the conduction edge: the band's two branches lie 3.9 meV apart. The edge is a valley away from the k-points at which time reversal makes them meet, so it has no linear coefficient."]}, "run_times": {"this_property": ["r²SCAN single point, 2 runs (7 atoms): 8 s (45 k-points) and 17 s (160 k-points) on 4 vCPUs (Intel Xeon).", "r²SCAN single point with band energies, 2 runs (7 atoms, 45 k-points): 13 s (bands at 33 k-points) and 19 s (bands at 66 k-points) on 4 vCPUs (Intel Xeon).", "r²SCAN+SOC single point with band energies (7 atoms, 45 k-points, with a search for the band edges over many further k-points): 19 s on 16 vCPUs (Intel Xeon).", "Together these used 8.9 vCPU-minutes."]}}